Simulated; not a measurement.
{"formula": "BaAu2Si2", "space_group": "I4/mmm", "property": "optical response and colour of a metal", "method": {"name": "r²SCAN", "program": "dft", "known_error": "In our tests on 21 metals, its reflectance near 633 nm missed the measured one by 4 percentage points in the median, but by 19 to 28 in copper, TiN and AuAl₂, and in an earlier test by 38 in VN."}, "notes": ["The spectrum is that of independent particles, without local fields or spin–orbit coupling. The free electrons' damping isn't calculated, but taken as 0.1 eV. The transitions between bands are smeared by 0.1 eV, and their lifetimes, which would smooth peaks and dips, are left out.", "A reflectance is a flat surface's at normal incidence, and the colour is that of its mirror reflection in daylight. They and ε are means over polarisations. The film is free-standing and has that mean ε, and the sunlight is AM1.5G. The sphere is far smaller than the wavelength, and a value for a range is a mean over photon energy. The dip is the lowest clear local minimum from 390 to 750 nm, and its place is only rough.", "r²SCAN puts the filled d bands of Au too high, so any transitions from them begin too low, in a true metal by some tenths of an eV.", "The lowest plasmon is taken as the first energy at which ε₁ rises through zero with an ε₂ under 2, or under 5 if that zero is sharp. The strongest peak of energy loss can lie far higher. Over 8 eV ε₁ often grazes zero, so the plasmon can be many eV wide, and another zero could have counted. Its energy hasn't been tested against measurement."], "structure": {"cell": {"a": 4.571, "c": 10.194}, "sites": [["Ba", "2a", 0, 0, 0], ["Au", "4d", 0, 0.5, 0.25], ["Si", "4e", 0, 0, 0.3789]], "relaxed_in": "r²SCAN", "starting_structure": "a calculated one, made by putting other elements into a structure from the Materials Project or the Crystallography Open Database and relaxing it with the learned potential PET-OMat"}, "values": {"unscreened_plasma_energy_of_free_electrons_eV": 5.56, "least_unscreened_plasma_energy_over_polarisations_eV": 5.29, "polarisation_of_plasmon_and_onset": "along c", "lowest_plasmon_eV": 12.82, "interband_onset_eV": null, "reflectance_percent": {"450 nm": 48, "550 nm": 48, "633 nm": 42, "650 nm": 44}, "permittivity_at_633_nm": {"ε1": 3.5, "ε2": 13}, "dip_in_reflectance": {"wavelength_nm": 630, "reflectance_percent": 42}, "interband_ε2": {"0.5 eV": 29, "0.75 eV": 19, "1 eV": 14, "1.25 eV": 10, "1.5 eV": 12, "2 eV": 13, "3 eV": 13, "5 eV": 5.7}, "colour_CIELAB": {"L*": 74, "a*": -3, "b*": -1, "C*": 3}, "sunlight_absorbed_by_an_opaque_piece_percent": 43, "daylight_through_a_10_nm_film_percent": 29, "width_of_hyperbolic_range_eV": 0.0, "absorption_of_a_small_sphere_in_water_um2_per_um3": {"400 to 700 nm": 18, "700 to 1350 nm": 8.2}, "mean_interband_ε2_from_800_to_2500_nm": 15}, "ground_state": {"method": "r²SCAN", "program": "dft", "energy_above_hull_meV_per_atom": 59, "magnetic_order": "none"}, "notes_on_the_results": {"notes": ["The free electrons' plasma energy is 5.56 eV (5.3 across c and 6.1 along c). The plasmon is given for light polarised along c, where the crystal conducts best. That polarisation's ε₁ first rises through zero at 1.97 eV, but with an ε₂ of 6.7 that is too damped to count as a plasmon. The lowest zero that is sharp, or has little loss, is the plasmon at 12.82 eV.", "Up to 8 eV, the mean ε₂ of the transitions between bands has a local peak of 16 at 2.2 eV. For light polarised along c, the ε₂ of the transitions between bands is already over 1 at 0.3 eV, the lowest energy that is looked at, so no onset is given. A clear window, in which it stays under 1 just above the plasmon, is looked for only where the plasmon lies under 5 eV.", "At 633 nm, by axis, ε is 5.4 + 16i across c and −0.28 + 6.5i along c. Depending on the polarisation, it reflects 46% across c and 36% along c, a contrast of 10 points.", "Between 0.5 and 5 eV, a small sphere of it in water absorbs with its most prominent peak at 1.85 eV, where its cross-section for each volume is 19 μm² per μm³ and ε is −3.3 + 5.6i for the polarisation that absorbs most. By 5 eV that cross-section has risen further, to 66. The sphere's plasmon needs ε₁ near −3.5 and a small ε₂.", "From 5.01 eV to 5.78 eV, ε₁ is negative for one polarisation and positive for another, and that is the widest of several such stretches. But to count as hyperbolic it has to be larger in size than ε₂ in both, and no such range is 0.05 eV wide. Within that stretch it comes nearest at 5.60 eV, where ε is −0.42 + 5.9i across c and 0.94 + 5.5i along c."]}, "run_times": {"this_property": ["r²SCAN single point with independent-particle optics (5 atoms, 600 k-points, 65 bands, k·p interpolation between the k-points): 43 s on 4 vCPUs (Intel Xeon)."]}}